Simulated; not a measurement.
{"formula": "NaLa2WO6", "space_group": "P2_1/c", "property": "relaxed structure and formation energy", "method": {"name": "r²SCAN+U (U = 3 eV on W)", "program": "dft", "known_error": "On oxides and halides with a U in our tests, it missed measured formation enthalpies by 0.03 eV per atom and volumes by 1% on average. Its competing phases and elements may have used any of our builds. Put on one zero, their energies agreed within 0.13 meV per atom in nine of ten, but about one magnetic run in fifty ended in another state."}, "notes": ["The values with spin–orbit coupling rest on a further run, with no atom moved and the spins started along c. All the others leave it out.", "The hull is built from a list of measured and predicted phases of these elements, in the same method. Most of those were relaxed by a learned potential and then loosely by DFT, which in a few left the potential's cell as it was.", "The energies of the metals with a U, and of O₂, F₂ and Cl₂, each have a shift that is fitted to measured formation enthalpies.", "A label such as O1 counts that element's sites, in the structure's order.", "The formation energy is relative to bcc Na, double hcp La, W's fitted energy and O₂'s fitted energy.", "Our list of phases has no other structure of this formula, so none was compared.", "The formation energy isn't corrected for spin–orbit coupling.", "The gap in r²SCAN+U may be too narrow, but a U on Mo or W can also open a gap in a crystal that is really a metal.", "The magnetic orders were compared without spin–orbit coupling, which is strong on W, and can change which is lowest.", "r²SCAN+U can choose the wrong magnetic order, or give one to a crystal that really has none.", "A U can give moments to a compound with one d electron that really has none, as it does the metal SrVO₃, and VO₂, whose ions really pair."], "caution": "Some of these results are doubtful; see the notes after them.", "values": {"formation_energy_eV_per_atom": -3.04, "energy_above_hull_meV_per_atom": 8, "band_gap_eV": 1.74, "gap_is_direct": false, "least_direct_gap_eV": 1.78, "density_g_per_cm3": 7.06, "volume_Å3_per_atom": 13.65, "magnetic_order": "antiferromagnetic", "kind_of_order_is_decided_in_this_method": false, "net_moment_μB_per_formula_unit": 0.0, "band_gap_with_spin_orbit_eV": 1.69, "dimensions_of_bonding": 3, "is_polar": false, "nearest_neighbours_Å": {"W–O": 1.96, "Na–O": 2.3, "La–O": 2.36}, "neighbours": {"Na": "6 O (2 at 2.30, 2 at 2.32 and 2 at 2.35 Å) [NaO₆ octahedron, angles 86 to 94°]", "La": "8 O at 2.36 to 2.97 Å [1 more O at 3.47 Å]", "W": "6 O (2 at 1.96 and 4 at 1.99 Å) [WO₆ octahedron]", "O1": "1 W at 1.96 Å, 1 Na at 2.32 Å and 3 La (1 at 2.42, 1 at 2.76 and 1 at 2.78 Å)", "O2": "1 W at 1.99 Å, 1 Na at 2.35 Å and 3 La (1 at 2.42, 1 at 2.64 and 1 at 2.97 Å)", "O3": "1 W at 1.99 Å, 1 Na at 2.30 Å and 2 La at 2.36 and 2.45 Å"}, "shortest_distances_of_other_pairs_Å": {"Na–La": 3.26, "La–W": 3.29, "La–La": 3.99}, "lowest_mixture_of_other_formulas": [{"formula": "La6WO12", "space_group": "R-3", "share_of_atoms": 0.396, "formation_energy_eV_per_atom": -3.55, "structure_is_from": "the Materials Project"}, {"formula": "La2WO6", "space_group": "P2_12_12_1", "share_of_atoms": 0.338, "formation_energy_eV_per_atom": -3.272, "structure_is_from": "the Materials Project"}, {"formula": "Na4WO5", "space_group": "P-1", "share_of_atoms": 0.25, "formation_energy_eV_per_atom": -2.156, "structure_is_from": "the Materials Project"}, {"formula": "W", "share_of_atoms": 0.017}], "energy_above_that_mixture_meV_per_atom": 8}, "structure": {"cell": {"a": 5.694, "b": 5.898, "c": 9.885, "beta": 124.67}, "sites": [["Na", "2a", 0, 0, 0], ["La", "4e", 0.2341, 0.0644, 0.7476], ["W", "2d", 0.5, 0, 0.5], ["O", "4e", 0.1652, 0.1697, 0.453], ["O", "4e", 0.2594, 0.7221, 0.4312], ["O", "4e", 0.3822, 0.0395, 0.2691]], "relaxed_in": "r²SCAN+U (U = 3 eV on W)", "before_relaxation": {"source": "a calculated one from the Alexandria database", "space_group": "P2_1/c", "cell": {"a": 5.717, "b": 6.005, "c": 10.087, "beta": 124.17}, "sites": [["Na", "2a", 0, 0, 0], ["La", "4e", 0.2306, 0.0589, 0.7462], ["W", "2d", 0.5, 0, 0.5], ["O", "4e", 0.1691, 0.1719, 0.452], ["O", "4e", 0.2461, 0.7224, 0.4194], ["O", "4e", 0.3993, 0.0613, 0.2738]]}}, "notes_on_the_results": {"notes": ["DFT reaches this structure both by itself and after a learned potential has taken the relaxation's first steps. No distortion of lower symmetry was looked for, except any that an order of spins or orbitals brings, so the crystal may be unstable against one.", "The lowest orders that were compared lie within 1 meV per magnetic atom of each other, so in this method the crystal would order only below about 10 K, if at all, unless other pairs of spins couple more strongly.", "Through its 6 O, Na shares faces with 2 La, edges with 4 La, and corners with 2 La and 6 W. Through its 8 O, La shares faces with 1 Na and 1 W, edges with 2 Na, 4 La and 2 W, and corners with 1 Na, 6 La and 1 W. Through its 6 O, W shares faces with 2 La, edges with 4 La, and corners with 6 Na and 2 La.", "The lowest calculated mixture of competing phases rests on the fitted energy of W, with which that metal's compounds are usually off by 0.1 eV for each of its atoms, and seldom by over 0.3. Alloys and other metal-rich compounds of W are left out in r²SCAN+U, and one of them might lower the mixture.", "The magnetic order is undecided, since the lowest states are too close to rank with confidence.", "The gap depends on the order: in r²SCAN+U and on the same k-points, another state, with a net moment of 1.0 μB per formula unit, has a gap that is 0.26 eV narrower.", "Occupations of the d shells' natural orbitals, out of 1 for each spin, with U = 3 eV on W: W, majority 0.94, 0.38, 0.37, 0.29, 0.28 and minority 0.37, 0.36, 0.26 × 2, 0.23.", "The electrons with a U may settle in several states, and this is the lowest that a search found in this cell.", "The band gap is indirect, from a point near k = (0.33, 0.27, −0.67) to Γ. The least direct gap lies at the zone-boundary point k = (0.5, 0, 0). Here k is in the reciprocal axes of the conventional cell."]}, "run_times": {"relaxation_and_ground_state": ["The learned potential PET-MAD, first guess at the structure, which DFT may not use (20 atoms): 12 s on 4 vCPUs (AMD EPYC).", "r²SCAN+U single point, 10 runs (20 atoms): from 11 s (36 k-points, light settings) to 34 s (36 k-points, spin-polarised) on 4 vCPUs (Intel Xeon), summing to 4.4 min.", "r²SCAN+U single point, 9 runs (spin-polarised): from 12 s (20 atoms, 36 k-points, light settings) to 52 s (20 atoms, 150 k-points) on 16 vCPUs (Intel Xeon), summing to 3.6 min.", "r²SCAN+U search for the lowest filling of the orbitals, 3 runs (20 atoms, spin-polarised, light settings): from 36 s to 6.0 min (both of those: 12 k-points) on 4 vCPUs (Intel Xeon), summing to 10 min.", "r²SCAN+U relaxation, 2 runs (20 atoms, spin-polarised): 33 s (24 k-points, 7 steps) and 67 s (36 k-points, 13 steps) on 16 vCPUs.", "r²SCAN+U single point with band energies, 3 runs (20 atoms, spin-polarised): from 7 s (24 k-points, bands at 18 k-points) to 86 s (150 k-points, bands at 76 k-points) on 16 vCPUs, summing to 2.6 min.", "r²SCAN+U+SOC single point with band energies (20 atoms, 24 k-points, bands at 18 k-points): 48 s on 16 vCPUs (Intel Xeon).", "Together these used 3.3 vCPU-hours."]}}